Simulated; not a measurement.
{"formula": "BaCrSe2F", "space_group": "P2_1/m", "property": "phonon spectrum", "method": {"name": "harmonic phonons by finite displacements in r²SCAN", "program": "The DFT code for the forces and phonopy 4.13 for the interpolation, with our own scripts for the force constants and sums", "known_error": "In our tests of r²SCAN on magnetic insulators, mostly with a U, the highest optical frequency at Γ, without any longitudinal shift, was typically 1% from the measured one and at worst 35% (17 crystals), and the entropy, which lacks the spins' part, up to 22% too low (4)."}, "notes": ["The force constants are from frozen waves at 8 distinct wavevectors, on a superlattice that is at least 7 Å across.", "The LO–TO splitting is from Born charges and ε∞ found by perturbation theory with PBEsol+U, on the crystal as relaxed in PBEsol+U, with a U of 2.8 eV on Cr, so the longitudinal modes and the highest frequency are less sure than the rest.", "The optical frequencies at Γ are without the shift of the longitudinal modes.", "On a superlattice under 10 Å across the displacements may be off by 5% or more, since it has few of the long waves on which they rest.", "The sums over the modes are given whether or not the crystal survives to each temperature, and leave out anharmonicity, thermal expansion and the spins' part.", "An instability between the calculated wavevectors could be missed, as could a weak one to a uniform strain.", "The Debye temperature is that of a Debye spectrum with the same mean frequency, and can lie far from the usual one, which rests on the sound waves.", "The dispersion's lines are in the reciprocal axes of the conventional cell, and run from Γ up to the wave that doubles the primitive cell. A point with * is interpolated, which is least sure for the lowest branches, and can make a real mode imaginary. At ζ = 0 the longitudinal modes have their shift for that direction. On a superlattice under 10 Å across, a low mode with * can be off by half or more, as one was in our test of HfVGe.", "Wavevectors q are in the reciprocal axes of the conventional cell.", "The remaining notes are on the crystal's structure and ground state.", "r²SCAN can choose the wrong magnetic order, or give one to a crystal that really has none."], "caution": "The crystal's structure or ground state is in some doubt; see the notes after the results.", "structure": {"cell": {"a": 7.198, "b": 3.954, "c": 8.444, "beta": 106.55}, "sites": [["Ba", "2e", 0.1856, 0.25, 0.3118], ["Cr", "2e", 0.3298, 0.25, 0.8355], ["Se", "2e", 0.6629, 0.25, 0.3621], ["Se", "2e", 0.6896, 0.25, 0.9678], ["F", "2e", 0.0448, 0.25, 0.7544]], "relaxed_in": "r²SCAN", "starting_structure": "a calculated one from the Alexandria database"}, "values": {"has_imaginary_modes": false, "highest_frequency_cm-1": 483, "optical_frequencies_at_gamma_cm-1": [44, 66, 72, 86, 94, 95, 100, 105, 111, 123, 140, 141, 151, 166, 170, 178, 178, 204, 207, 232, 251, 262, 265, 286, 287, 427, 427], "highest_longitudinal_frequency_at_gamma_cm-1": 483, "frequencies_at_zone_boundary_cm-1": {"q = (1/2, 1/2, 1/2)": [26, 26, 60, 60, 105, 105, 110, 110, 116, 116, 134, 134, 142, 142, 152, 152, 161, 161, 174, 174, 210, 210, 231, 231, 250, 250, 302, 302, 419, 419], "q = (1/2, 1/2, 0)": [27, 27, 56, 56, 103, 103, 110, 110, 120, 120, 137, 137, 141, 141, 149, 149, 162, 162, 172, 172, 210, 210, 228, 228, 252, 252, 303, 303, 420, 420], "q = (0, 0, 1/2)": [33, 41, 50, 57, 73, 77, 80, 82, 87, 96, 107, 110, 132, 141, 142, 147, 171, 172, 178, 179, 203, 210, 232, 259, 268, 270, 286, 287, 426, 435], "q = (1/2, 0, 0)": [38, 52, 53, 54, 60, 72, 73, 87, 97, 99, 106, 112, 121, 140, 141, 158, 166, 174, 178, 178, 204, 208, 233, 254, 263, 263, 285, 287, 431, 477], "q = (1/2, 0, 1/2)": [40, 47, 50, 63, 67, 68, 81, 89, 96, 96, 100, 108, 126, 141, 143, 159, 169, 170, 179, 180, 203, 210, 233, 259, 259, 263, 285, 286, 435, 441], "q = (0, 1/2, 0)": [55, 55, 56, 56, 101, 101, 105, 105, 112, 112, 137, 137, 146, 146, 153, 153, 158, 158, 170, 170, 211, 211, 229, 229, 249, 249, 307, 307, 415, 415], "q = (0, 1/2, 1/2)": [56, 56, 60, 60, 92, 92, 112, 112, 113, 113, 137, 137, 148, 148, 150, 150, 160, 160, 170, 170, 211, 211, 227, 227, 249, 249, 307, 307, 416, 416]}, "dispersion_cm-1": {"(ζ, 0, 0)": {"ζ = 0": [0, 0, 0, 44, 66, 72, 86, 94, 95, 100, 106, 123, 137, 140, 141, 151, 166, 170, 178, 179, 204, 207, 232, 251, 262, 265, 286, 287, 427, 483], "ζ = 1/4*": [24, 29, 48, 58, 62, 70, 72, 79, 96, 109, 109, 122, 125, 140, 141, 155, 167, 172, 176, 179, 204, 208, 233, 252, 259, 268, 285, 287, 429, 480], "ζ = 1/2": [38, 52, 53, 54, 60, 72, 73, 87, 97, 99, 106, 112, 121, 140, 141, 158, 166, 174, 178, 178, 204, 208, 233, 254, 263, 263, 285, 287, 431, 477]}, "(0, ζ, 0)": {"ζ = 0": [0, 0, 0, 44, 66, 72, 86, 95, 99, 100, 105, 111, 123, 141, 142, 151, 166, 170, 178, 178, 204, 230, 232, 251, 262, 265, 286, 304, 427, 427], "ζ = 1/4*": [51, 55, 55, 68, 77, 83, 85, 100, 110, 110, 121, 127, 133, 140, 145, 147, 163, 166, 169, 170, 215, 226, 234, 234, 252, 253, 297, 307, 419, 420], "ζ = 1/2": [55, 55, 56, 56, 101, 101, 105, 105, 112, 112, 137, 137, 146, 146, 153, 153, 158, 158, 170, 170, 211, 211, 229, 229, 249, 249, 307, 307, 415, 415]}, "(0, 0, ζ)": {"ζ = 0": [0, 0, 0, 44, 66, 72, 94, 95, 96, 100, 107, 123, 126, 140, 141, 151, 166, 170, 178, 181, 204, 207, 232, 257, 265, 265, 286, 287, 427, 434], "ζ = 1/4*": [20, 28, 38, 48, 69, 72, 86, 91, 92, 105, 108, 109, 132, 141, 141, 149, 169, 172, 177, 181, 203, 209, 232, 258, 267, 268, 286, 287, 426, 435], "ζ = 1/2": [33, 41, 50, 57, 73, 77, 80, 82, 87, 96, 107, 110, 132, 141, 142, 147, 171, 172, 178, 179, 203, 210, 232, 259, 268, 270, 286, 287, 426, 435]}}, "density_of_states": {"bin_width_cm-1": 25, "percent_of_modes": [0, 5, 11, 9, 12, 13, 14, 2, 7, 7, 6, 3, 3, 0, 0, 0, 4, 2, 0, 0]}, "mean_frequency_cm-1": 171, "mean_frequency_by_element_cm-1": {"Ba": 88, "Cr": 225, "Se": 137, "F": 267}, "debye_temperature_of_the_mean_frequency_K": 328, "widest_gap_cm-1": 107, "branch_groups": [{"branches": 20, "range_cm-1": [0, 181], "kinetic_energy_percent": {"Se": 55, "Ba": 29, "F": 11}}, {"branches": 6, "range_cm-1": [203, 271], "kinetic_energy_percent": {"Cr": 70, "Se": 17, "F": 11}}, {"branches": 2, "range_cm-1": [285, 308], "kinetic_energy_percent": {"F": 85}}, {"branches": 2, "range_cm-1": [415, 483], "kinetic_energy_percent": {"F": 76, "Cr": 23}}], "zero_point_energy_meV_per_atom": 31.8, "vibrational_free_energy_meV_per_atom": {"50 K": 31, "100 K": 27, "200 K": 6, "298 K": -25, "600 K": -163, "1000 K": -406}, "vibrational_entropy_J_per_K_mol_atoms": {"50 K": 4.5, "100 K": 12.8, "200 K": 25.9, "298 K": 34.9, "600 K": 51.7, "1000 K": 64.3}, "isochoric_heat_capacity_J_per_K_mol_atoms": {"50 K": 8.1, "100 K": 15.8, "200 K": 21.5, "298 K": 23.2, "600 K": 24.5, "1000 K": 24.8}, "isochoric_specific_heat_at_298_K_J_per_g_K": 0.317, "mean_on_site_force_constant_N_per_m": {"Ba": 81, "Cr": 176, "Se": 98, "F": 95}, "rms_displacement_along_one_axis_at_298_K_Å": {"Ba": 0.113, "Cr": 0.085, "Se": 0.097, "F": 0.128}, "rms_displacement_along_one_axis_at_0_K_Å": {"Ba": 0.042, "Cr": 0.043, "Se": 0.043, "F": 0.067}, "rms_displacement_by_axis_at_298_K_Å": {"Ba": {"a": 0.132, "b": 0.084, "c": 0.118}, "Cr": {"a": 0.086, "b": 0.082, "c": 0.091}, "Se": {"a": 0.113, "b": 0.087, "c": 0.089}, "F": {"a": 0.104, "b": 0.116, "c": 0.167}}}, "ground_state": {"method": "r²SCAN", "program": "dft", "energy_above_hull_meV_per_atom": 31, "magnetic_order": "ferromagnetic", "kind_of_order_is_decided_in_this_method": false}, "notes_on_the_results": {"notes": ["The zone's boundary is listed only where a wave doubles the cell. The softest mode there has 71% of its kinetic energy on Ba and 23% on Se, and moves the atoms mostly along a. Ba moves furthest.", "The forces are those of its calculated ferromagnetic order at 0 K.", "The remaining notes are on the crystal's structure and ground state.", "The magnetic order is undecided, since the lowest states are too close to rank with confidence.", "The gap depends on the order: in r²SCAN and on the same k-points, another state, with opposed spins and no net moment, has a gap that is 0.06 eV wider.", "Without a U, the gap in r²SCAN of a compound with moments on an open d shell can be several times too narrow."]}, "run_times": {"this_property": ["r²SCAN single point, 83 runs (spin-polarised): from 10 s (10 atoms, 128 k-points) to 60 s (20 atoms, 64 k-points) on 16 vCPUs, summing to 47 min.", "PBEsol+U single point, 3 runs (10 atoms, spin-polarised): from 8 s (36 k-points) to 31 s (192 k-points) on 4 vCPUs (AMD EPYC), summing to 62 s.", "PBEsol+U relaxation (10 atoms, 80 k-points, spin-polarised, 7 steps): 15 s on 16 vCPUs (Intel Xeon).", "PBEsol+U single point with band energies, 3 runs (10 atoms, 168 k-points, spin-polarised): from 11 s (bands at 25 k-points) to 17 s (bands at 192 k-points) on 16 vCPUs (AMD EPYC), summing to 43 s.", "PBEsol+U DFPT permittivity and Born charges with their ground state (10 atoms, 100 k-points, further k-points of its own for the field's response, spin-polarised): 65 s on 16 vCPUs (AMD EPYC).", "phonopy, phonon spectrum and thermal properties from given force constants (10 atoms): 3 s on 4 vCPUs (AMD EPYC).", "phonopy, phonon density of states from given force constants (10 atoms): 2 s on 4 vCPUs (AMD EPYC).", "phonopy, phonon dispersion from given force constants (10 atoms): 1 s on 4 vCPUs (AMD EPYC).", "Together these used 13 vCPU-hours."]}}